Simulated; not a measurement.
{"material": "amorphous Fe₇₀B₁₈P₇Ta₅", "nominal_atomic_percent": {"B": 18.0, "Fe": 70.0, "P": 7.0, "Ta": 5.0}, "how_its_cells_were_made": "The learned potential PET-OMat-S 1.0 cooled 4 melts of about 100 atoms (starting temperature 2400 to 2600 K) at 65 to 70 K/ps, with its pressure corrected to DFT's, to 45% of their starting temperature, and then to 300 K in a few ps. VASP, in r²SCAN at one k-point, with collinear spin from a ferromagnetic start, then relaxed each glass's atoms and volume at 0 K. So fast a quench leaves more disorder than a real glass has, and the composition may really crystallise or unmix.", "cell": "Number 4 of 4. One cell's values scatter about the glass's.", "atoms_in_the_cell": {"B": 18, "Fe": 70, "P": 7, "Ta": 5}, "structure": {"method": "A learned potential's quench, relaxed in r²SCAN by VASP.", "cubic_cell_side_angstrom": 10.29, "positions_angstrom": {"B": [[7.74, 5.92, 2.47], [10.09, 3.76, 4.94], [0.81, 6.68, 8.52], [3.69, 9.95, 7.83], [5.1, 4.68, 1.92], [10.23, 1.52, 2.1], [0.78, 7.66, 1.84], [8.19, 9.6, 1.26], [5.88, 8.25, 0.08], [4.44, 6.1, 2.65], [7.22, 2.57, 7.49], [2.63, 10.04, 0.58], [2.29, 6.13, 6.47], [0.38, 8.77, 3.12], [9.31, 2.43, 5.65], [7.51, 10.14, 6.73], [6.86, 3.12, 4.19], [5.97, 7.91, 5.83]], "Fe": [[6.53, 8.97, 2.26], [8.03, 8.37, 10.0], [4.88, 1.35, 4.9], [1.5, 9.87, 6.47], [5.1, 7.47, 4.05], [6.25, 5.2, 3.86], [9.73, 8.69, 5.0], [8.09, 4.08, 5.7], [6.03, 4.56, 0.05], [1.1, 2.3, 5.76], [4.34, 6.74, 6.7], [4.97, 3.2, 3.31], [9.13, 4.86, 3.44], [3.98, 3.12, 0.64], [9.75, 3.45, 1.39], [5.88, 2.64, 8.97], [1.41, 5.08, 4.68], [2.81, 4.2, 6.68], [5.68, 0.95, 7.3], [1.89, 10.27, 9.01], [10.23, 1.79, 9.94], [9.31, 2.75, 7.64], [8.7, 10.08, 3.27], [0.73, 5.48, 1.79], [8.34, 5.5, 0.46], [3.82, 5.5, 4.68], [0.73, 0.44, 3.8], [4.33, 9.3, 5.98], [8.04, 2.96, 9.91], [7.55, 7.32, 4.1], [10.17, 4.56, 9.34], [9.0, 6.45, 8.16], [1.62, 2.85, 8.47], [2.09, 7.82, 0.03], [0.41, 4.77, 6.95], [3.89, 1.21, 9.34], [4.45, 6.99, 9.43], [3.24, 1.48, 6.81], [4.26, 8.11, 1.57], [6.76, 6.63, 9.0], [6.17, 6.57, 1.44], [8.87, 7.63, 2.04], [7.61, 4.5, 8.16], [6.52, 1.24, 3.06], [4.44, 0.61, 1.41], [2.47, 5.44, 8.74], [8.32, 1.3, 1.31], [3.14, 1.66, 3.08], [6.7, 6.07, 6.38], [5.01, 5.06, 8.29], [1.88, 1.69, 1.08], [2.4, 9.43, 2.48], [2.58, 8.01, 7.84], [0.5, 7.18, 6.49], [7.25, 3.77, 2.1], [0.94, 3.02, 3.29], [2.9, 4.31, 2.6], [6.47, 0.09, 0.03], [7.37, 1.65, 5.61], [4.56, 9.71, 3.49], [4.11, 9.24, 9.71], [8.06, 0.7, 8.46], [2.52, 6.86, 2.7], [0.11, 6.82, 3.76], [8.89, 2.32, 3.66], [8.06, 8.15, 6.69], [10.12, 7.03, 0.03], [6.73, 9.64, 4.93], [3.55, 5.61, 0.72], [9.38, 0.42, 6.02]], "P": [[1.76, 3.98, 0.39], [3.9, 3.16, 8.26], [2.78, 0.14, 4.74], [6.09, 2.19, 0.9], [0.35, 1.02, 7.8], [3.15, 3.27, 4.73], [8.98, 6.22, 5.64]], "Ta": [[2.35, 7.92, 4.9], [5.46, 3.59, 6.17], [5.96, 8.82, 7.99], [0.18, 9.72, 0.97], [10.13, 8.86, 8.34]]}}, "density": {"method": "The volume that VASP's r²SCAN gave after the learned potential's quench.", "known_error": "Against 31 measured amorphous metals it was 3% high on average, and its root-mean-square error in a change was 9%.", "g_per_cm3": 7.96}}